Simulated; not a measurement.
{"formula": "NaTlZrF6", "space_group": "P-31c", "property": "Bader charges", "method": {"name": "r²SCAN, with Bader's analysis of the density", "program": "our DFT code", "known_error": "In our tests on over 100 crystals, our DFT code's and VASP's mean charges of an element differed by 0.01 e in the median, and by about 0.3 e at most, in perchlorates, where our DFT code's match a calculation with all the electrons."}, "notes": ["A Bader charge is not an oxidation state: in a salt it's usually smaller, and in an alloy it also counts how the atoms share the space.", "Our own script averages the atoms' charges, and gives any maximum of the density on a bond between two like atoms of a non-metal or metalloid to those atoms.", "The values leave out spin–orbit coupling.", "The remaining notes are on the crystal's structure and ground state.", "The gap of a halide in r²SCAN is typically 25 to 35% too narrow, by our tests.", "With spin–orbit coupling a gap in r²SCAN is usually too narrow, so it needn't be nearer the real one than the gap without."], "values": {"mean_charges_e": {"Na": 0.91, "Tl": 0.93, "Zr": 2.86, "F": -0.78}, "mean_basin_volumes_Å3": {"Na": 8.3, "Tl": 32.8, "Zr": 9.9, "F": 18.2}}, "structure": {"cell": {"a": 5.864, "c": 11.368}, "sites": [["Na", "2c", "1/3", "2/3", 0.25], ["Tl", "2b", 0, 0, 0], ["Zr", "2d", "2/3", "1/3", 0.25], ["F", "12i", 0.0348, 0.3966, 0.6507]], "relaxed_in": "r²SCAN", "starting_structure": "a calculated one from the Alexandria database"}, "ground_state": {"method": "r²SCAN", "program": "our DFT code", "energy_above_hull_meV_per_atom": 42, "magnetic_order": "none"}, "notes_on_the_results": {"notes": ["The basins leave out 5% of the cell, where the density is under 0.001 electrons per bohr³."]}, "run_times": {"this_property": ["Our DFT code, r²SCAN single point with Bader charges (18 atoms, 150 k-points): 31 s on 4 vCPUs (Intel Xeon)."]}}